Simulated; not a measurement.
{"formula": "Hf5Zr2Co2Pd", "space_group": "P4/mbm", "property": "optical response and colour of a metal", "method": {"name": "r²SCAN", "program": "dft", "known_error": "In our tests on 21 metals, its reflectance near 633 nm missed the measured one by 4 percentage points in the median, but by 19 to 28 in copper, TiN and AuAl₂, and in an earlier test by 38 in VN."}, "notes": ["The spectrum is that of independent particles, without local fields or spin–orbit coupling. The free electrons' damping isn't calculated, but taken as 0.1 eV. The transitions between bands are smeared by 0.1 eV, and their lifetimes, which would smooth peaks and dips, are left out.", "A reflectance is a flat surface's at normal incidence, and the colour is that of its mirror reflection in daylight. They and ε are means over polarisations. The film is free-standing and has that mean ε, and the sunlight is AM1.5G. The sphere is far smaller than the wavelength, and a value for a range is a mean over photon energy.", "The lowest plasmon is taken as the first energy at which ε₁ rises through zero with an ε₂ under 2, or under 5 if that zero is sharp. The strongest peak of energy loss can lie far higher. Over 8 eV ε₁ often grazes zero, so the plasmon can be many eV wide, and another zero could have counted. Its energy hasn't been tested against measurement.", "The remaining notes are on the crystal's structure and ground state.", "r²SCAN puts the magnetic metals Cr, Fe and Co too low in energy beside many of their compounds, so one that has been made can seem unstable, most of all where that element is among its competing phases."], "values": {"unscreened_plasma_energy_of_free_electrons_eV": 2.68, "least_unscreened_plasma_energy_over_polarisations_eV": 2.02, "polarisation_of_plasmon_and_onset": "along c", "lowest_plasmon_eV": 13.42, "interband_onset_eV": null, "reflectance_percent": {"450 nm": 52, "550 nm": 53, "633 nm": 52, "650 nm": 52}, "permittivity_at_633_nm": {"ε1": 3.9, "ε2": 22}, "interband_ε2": {"0.5 eV": 94, "0.75 eV": 52, "1 eV": 36, "1.25 eV": 24, "1.5 eV": 18, "2 eV": 21, "3 eV": 15, "5 eV": 9.9}, "colour_CIELAB": {"L*": 78, "a*": -1, "b*": 1, "C*": 1}, "sunlight_absorbed_by_an_opaque_piece_percent": 42, "daylight_through_a_10_nm_film_percent": 21, "width_of_hyperbolic_range_eV": 0.0, "absorption_of_a_small_sphere_in_water_um2_per_um3": {"400 to 700 nm": 14, "700 to 1350 nm": 6.0}, "mean_interband_ε2_from_800_to_2500_nm": 40}, "structure": {"cell": {"a": 10.882, "c": 3.249}, "sites": [["Hf", "2c", 0, 0.5, 0.5], ["Hf", "8j", 0.06, 0.2073, 0.5], ["Zr", "4g", 0.178, 0.678, 0], ["Co", "4g", 0.3704, 0.8704, 0], ["Pd", "2a", 0, 0, 0]], "relaxed_in": "r²SCAN", "starting_structure": "a calculated one from the Alexandria database"}, "ground_state": {"method": "r²SCAN", "program": "dft", "energy_above_hull_meV_per_atom": 38, "magnetic_order": "none"}, "notes_on_the_results": {"notes": ["The free electrons' plasma energy is 2.68 eV (2.0 across c and 3.7 along c). The plasmon is given for light polarised along c, where the crystal conducts best. That polarisation's ε₁ first rises through zero at 1.84 eV, but with an ε₂ of 17 that is too damped to count as a plasmon. The lowest zero that is sharp, or has little loss, is the plasmon at 13.42 eV.", "For light polarised along c, the ε₂ of the transitions between bands is already over 1 at 0.3 eV, the lowest energy that is looked at, so no onset is given. A clear window, in which it stays under 1 just above the plasmon, is looked for only where the plasmon lies under 5 eV.", "At 633 nm, depending on the polarisation, it reflects 54% across c and 49% along c, a contrast of 5 points.", "The absorption of a small sphere of it in water has no strong, clear peak between 0.5 and 5 eV, but rises to 53 μm² per μm³ by 5 eV. The sphere's plasmon needs ε₁ near −3.5 and a small ε₂.", "From 2.34 eV to 3.16 eV, ε₁ is negative for one polarisation and positive for another, and that is the widest of several such stretches. But to count as hyperbolic it has to be larger in size than ε₂ in both, and no such range is 0.05 eV wide. Within that stretch it comes nearest at 2.55 eV, where ε is −1.2 + 19i across c and 1.2 + 20i along c."]}, "run_times": {"this_property": ["r²SCAN single point with independent-particle optics (20 atoms, 144 k-points, 36-point k-mesh for the optics, 421 bands, k·p interpolation between the k-points): 13 min on 4 vCPUs (Intel Xeon)."]}}